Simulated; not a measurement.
{"material": "amorphous Hf₀.₈Sr₀.₂O₁.₈ on 4H-SiC", "family": "amorphous insulators on GaN and silicon carbide", "design": {"channel": "4H-SiC", "host": "Hf", "guest": "Sr", "share": 0.2, "nitrogen": 0}, "what": "one periodic stack of amorphous Hf₀.₈Sr₀.₂O₁.₈ and 4H-SiC(0001), with two interfaces", "formula": "Hf28Sr7C120H24O75Si120", "method": "Quenched from the melt with the learned potential PET-MAD, and partly relaxed in r²SCAN with the channel's inner planes held. The barriers use this stack's line-up, HSE06 edges for the channel, and dielectric-dependent PBE0 edges for the vibrating glass. The channel is two mirrored halves, whose backs are capped with hydrogen and face each other across a gap.", "check_against_measurements": {"summary": "Barriers for holes were compared with 18 photoemission values from three groups, mostly of simple oxides on GaN. A change of insulator within one group's values was 0.63 eV off, against 1.03 eV for predicting no change, but among the metal oxides alone it was hardly better than predicting no change. Barriers for electrons failed the same check (1.6 eV off, no better than no change), and oxynitrides, the interface's own dipole and the other properties are unchecked.", "properties": {"barrier for holes": {"bar": "missed, with an error in a change of 0.63 eV, where 0.5 was allowed and predicting no change gives 1.03", "least_change_taken_as_resolved": "0.65 eV"}}, "failed": {"barrier for electrons": "an error in a change of 1.63 eV, against a bar of 0.50 and 1.60 for predicting no change"}}, "known_limit": "Against 12 measured cases on GaN and SiC, ten of this method's conduction edges were within about 0.8 eV, as often high as low. MgO's was about 3 eV too low, and that of an oxide of Al and Ti 1.5 eV too high. So a change in the barrier for electrons between insulators was no better than predicting none.", "caveats": ["By our own rule, a cell is partly crystallised if its cations' strongest Bragg peak is over half a perfect crystal's. Glassy ones have 0.15 to 0.4 of it, and some lie between.", "The hybrid's gaps of these glasses can miss those of real films by about 2 eV either way. Silica's is 9.9 eV against a measured 8.9 (Afanas'ev and Stesmans, 2000), and MgO's barriers on GaN are 2.3 eV for holes and 0.1 for electrons, against a measured 1.2 and 2.8 (Supardan and colleagues, 2019)."], "against_photoemission": "This very pair wasn't compared. In the check's HfO₂ on 4H-SiC, the insulator's conduction edge over the channel's valence edge is 0.23 eV above one group's measured value, and the barrier for holes is 0.57 eV above one group's measured value. This design may miss by another amount.", "quench_ps": 13.8, "partly_crystallised": false, "strongest_bragg_peak_of_the_cations": 0.357, "barriers_ev": {"electrons": -0.164, "holes": 3.363}, "r2scan_gap_at_one_k_point_ev": 2.058, "largest_force_left_ev_angstrom": 0.041, "structure_from_learned_potential": {"lattice_angstrom": [[9.228, 5.328, 0.0], [-9.228, 5.328, 0.0], [0.0, 0.0, 46.878]], "sites_fractional": [["Si", 0.9986, 0.5025, 0.585], ["Si", 0.1659, 0.8347, 0.5828], ["Si", 0.9994, 0.9965, 0.5824], ["Si", 0.1599, 0.3294, 0.582], ["Si", 0.3287, 0.6674, 0.585], ["Si", 0.3299, 0.1697, 0.5857], ["Si", 0.4968, 0.5007, 0.5871], ["Si", 0.6646, 0.8399, 0.5846], ["Si", 0.493, 0.0002, 0.5851], ["Si", 0.6692, 0.3414, 0.5878], ["Si", 0.8319, 0.6675, 0.5855], ["Si", 0.8297, 0.1679, 0.5838], ["C", 0.1645, 0.6661, 0.5706], ["C", 0.3321, 0.0035, 0.5708], ["C", 0.1641, 0.1654, 0.5698], ["C", 0.3301, 0.5001, 0.572], ["C", 0.4957, 0.8348, 0.5714], ["C", 0.5012, 0.3367, 0.5727], ["C", 0.6646, 0.6698, 0.5728], ["C", 0.8329, 0.0027, 0.5706], ["C", 0.6625, 0.1687, 0.5731], ["C", 0.8321, 0.5019, 0.5716], ["C", 0.9971, 0.8305, 0.5705], ["C", 0.9948, 0.3344, 0.5706], ["Si", 0.1662, 0.6662, 0.5307], ["Si", 0.3337, 0.0011, 0.5309], ["Si", 0.1667, 0.1663, 0.5303], ["Si", 0.3334, 0.5003, 0.5313], ["Si", 0.4989, 0.8335, 0.5311], ["Si", 0.5008, 0.3343, 0.532], ["Si", 0.6661, 0.6668, 0.5318], ["Si", 0.8332, 0.0005, 0.5306], ["Si", 0.6654, 0.1674, 0.5316], ["Si", 0.8326, 0.5001, 0.5313], ["Si", 0.9991, 0.8322, 0.5305], ["Si", 0.9987, 0.3336, 0.5306], ["C", 0.1667, 0.5, 0.5176], ["C", 0.3333, 0.8333, 0.5176], ["C", 0.1667, 1.0, 0.5176], ["C", 0.3333, 0.3333, 0.5176], ["C", 0.5, 0.6667, 0.5176], ["C", 0.5, 0.1667, 0.5176], ["C", 0.6667, 0.5, 0.5176], ["C", 0.8333, 0.8333, 0.5176], ["C", 0.6667, 1.0, 0.5176], ["C", 0.8333, 0.3333, 0.5176], ["C", 0.0, 0.6667, 0.5176], ["C", 0.0, 0.1667, 0.5176], ["Si", 0.1667, 0.5, 0.4772], ["Si", 0.3333, 0.8333, 0.4772], ["Si", 0.1667, 1.0, 0.4772], ["Si", 0.3333, 0.3333, 0.4772], ["Si", 0.5, 0.6667, 0.4772], ["Si", 0.5, 0.1667, 0.4772], ["Si", 0.6667, 0.5, 0.4772], ["Si", 0.8333, 0.8333, 0.4772], ["Si", 0.6667, 1.0, 0.4772], ["Si", 0.8333, 0.3333, 0.4772], ["Si", 0.0, 0.6667, 0.4772], ["Si", 0.0, 0.1667, 0.4772], ["C", 0.1667, 0.6667, 0.4637], ["C", 0.3333, 0.0, 0.4637], ["C", 0.1667, 0.1667, 0.4637], ["C", 0.3333, 0.5, 0.4637], ["C", 0.5, 0.8333, 0.4637], ["C", 0.5, 0.3333, 0.4637], ["C", 0.6667, 0.6667, 0.4637], ["C", 0.8333, 0.0, 0.4637], ["C", 0.6667, 0.1667, 0.4637], ["C", 0.8333, 0.5, 0.4637], ["C", 0.0, 0.8333, 0.4637], ["C", 0.0, 0.3333, 0.4637], ["Si", 0.1667, 0.6667, 0.4234], ["Si", 0.3333, 0.0, 0.4234], ["Si", 0.1667, 0.1667, 0.4234], ["Si", 0.3333, 0.5, 0.4234], ["Si", 0.5, 0.8333, 0.4234], ["Si", 0.5, 0.3333, 0.4234], ["Si", 0.6667, 0.6667, 0.4234], ["Si", 0.8333, 0.0, 0.4234], ["Si", 0.6667, 0.1667, 0.4234], ["Si", 0.8333, 0.5, 0.4234], ["Si", 0.0, 0.8333, 0.4234], ["Si", 0.0, 0.3333, 0.4234], ["C", 1.0, 0.5, 0.4101], ["C", 0.1667, 0.8333, 0.4101], ["C", 0.0, 0.0, 0.4101], ["C", 0.1667, 0.3333, 0.4101], ["C", 0.3333, 0.6667, 0.4101], ["C", 0.3333, 0.1667, 0.4101], ["C", 0.5, 0.5, 0.4101], ["C", 0.6667, 0.8333, 0.4101], ["C", 0.5, 1.0, 0.4101], ["C", 0.6667, 0.3333, 0.4101], ["C", 0.8333, 0.6667, 0.4101], ["C", 0.8333, 0.1667, 0.4101], ["Si", 1.0, 0.5, 0.3697], ["Si", 0.1667, 0.8333, 0.3697], ["Si", 0.0, 0.0, 0.3697], ["Si", 0.1667, 0.3333, 0.3697], ["Si", 0.3333, 0.6667, 0.3697], ["Si", 0.3333, 0.1667, 0.3697], ["Si", 0.5, 0.5, 0.3697], ["Si", 0.6667, 0.8333, 0.3697], ["Si", 0.5, 1.0, 0.3697], ["Si", 0.6667, 0.3333, 0.3697], ["Si", 0.8333, 0.6667, 0.3697], ["Si", 0.8333, 0.1667, 0.3697], ["C", 0.1667, 0.6667, 0.3563], ["C", 0.3333, 0.0, 0.3563], ["C", 0.1667, 0.1667, 0.3563], ["C", 0.3333, 0.5, 0.3563], ["C", 0.5, 0.8333, 0.3563], ["C", 0.5, 0.3333, 0.3563], ["C", 0.6667, 0.6667, 0.3563], ["C", 0.8333, 0.0, 0.3563], ["C", 0.6667, 0.1667, 0.3563], ["C", 0.8333, 0.5, 0.3563], ["C", 0.0, 0.8333, 0.3563], ["C", 0.0, 0.3333, 0.3563], ["H", 0.1667, 0.6667, 0.3335], ["H", 0.3333, 0.0, 0.3335], ["H", 0.1667, 0.1667, 0.3335], ["H", 0.3333, 0.5, 0.3335], ["H", 0.5, 0.8333, 0.3335], ["H", 0.5, 0.3333, 0.3335], ["H", 0.6667, 0.6667, 0.3335], ["H", 0.8333, 0.0, 0.3335], ["H", 0.6667, 0.1667, 0.3335], ["H", 0.8333, 0.5, 0.3335], ["H", 0.0, 0.8333, 0.3335], ["H", 0.0, 0.3333, 0.3335], ["Si", 0.0076, 0.5013, 0.9978], ["Si", 0.1659, 0.8311, 0.0007], ["Si", 0.9997, 0.9958, 0.9996], ["Si", 0.1677, 0.3331, 0.9986], ["Si", 0.3397, 0.6763, 0.999], ["Si", 0.331, 0.1657, 0.0006], ["Si", 0.5008, 0.5037, 1.0], ["Si", 0.672, 0.8378, 0.0016], ["Si", 0.5009, 0.0038, 0.0001], ["Si", 0.6613, 0.3345, 0.9989], ["Si", 0.836, 0.6663, 0.9998], ["Si", 0.8356, 0.169, 0.9986], ["C", 0.1703, 0.6679, 0.0133], ["C", 0.3336, 0.0009, 0.0136], ["C", 0.1666, 0.1661, 0.0132], ["C", 0.3349, 0.5045, 0.0122], ["C", 0.5047, 0.8391, 0.0137], ["C", 0.4972, 0.3351, 0.0133], ["C", 0.6682, 0.6677, 0.0134], ["C", 0.8358, 0.0029, 0.0136], ["C", 0.667, 0.1701, 0.0124], ["C", 0.8344, 0.498, 0.0119], ["C", 0.0002, 0.8306, 0.014], ["C", 0.0021, 0.3338, 0.0129], ["Si", 0.167, 0.6662, 0.0534], ["Si", 0.3333, 0.0002, 0.0538], ["Si", 0.1664, 0.1666, 0.0534], ["Si", 0.3332, 0.5008, 0.053], ["Si", 0.5007, 0.8344, 0.0538], ["Si", 0.4994, 0.3337, 0.0536], ["Si", 0.6669, 0.6667, 0.0537], ["Si", 0.8341, 0.0011, 0.0536], ["Si", 0.6672, 0.1676, 0.0531], ["Si", 0.8339, 0.4993, 0.0528], ["Si", 0.9999, 0.8326, 0.0537], ["Si", 0.0003, 0.3334, 0.053], ["C", 0.1667, 0.5, 0.067], ["C", 0.3333, 0.8333, 0.067], ["C", 0.1667, 1.0, 0.067], ["C", 0.3333, 0.3333, 0.067], ["C", 0.5, 0.6667, 0.067], ["C", 0.5, 0.1667, 0.067], ["C", 0.6667, 0.5, 0.067], ["C", 0.8333, 0.8333, 0.067], ["C", 0.6667, 1.0, 0.067], ["C", 0.8333, 0.3333, 0.067], ["C", 0.0, 0.6667, 0.067], ["C", 0.0, 0.1667, 0.067], ["Si", 0.1667, 0.5, 0.1074], ["Si", 0.3333, 0.8333, 0.1074], ["Si", 0.1667, 1.0, 0.1074], ["Si", 0.3333, 0.3333, 0.1074], ["Si", 0.5, 0.6667, 0.1074], ["Si", 0.5, 0.1667, 0.1074], ["Si", 0.6667, 0.5, 0.1074], ["Si", 0.8333, 0.8333, 0.1074], ["Si", 0.6667, 1.0, 0.1074], ["Si", 0.8333, 0.3333, 0.1074], ["Si", 0.0, 0.6667, 0.1074], ["Si", 0.0, 0.1667, 0.1074], ["C", 0.1667, 0.6667, 0.1209], ["C", 0.3333, 0.0, 0.1209], ["C", 0.1667, 0.1667, 0.1209], ["C", 0.3333, 0.5, 0.1209], ["C", 0.5, 0.8333, 0.1209], ["C", 0.5, 0.3333, 0.1209], ["C", 0.6667, 0.6667, 0.1209], ["C", 0.8333, 0.0, 0.1209], ["C", 0.6667, 0.1667, 0.1209], ["C", 0.8333, 0.5, 0.1209], ["C", 0.0, 0.8333, 0.1209], ["C", 0.0, 0.3333, 0.1209], ["Si", 0.1667, 0.6667, 0.1611], ["Si", 0.3333, 0.0, 0.1611], ["Si", 0.1667, 0.1667, 0.1611], ["Si", 0.3333, 0.5, 0.1611], ["Si", 0.5, 0.8333, 0.1611], ["Si", 0.5, 0.3333, 0.1611], ["Si", 0.6667, 0.6667, 0.1611], ["Si", 0.8333, 0.0, 0.1611], ["Si", 0.6667, 0.1667, 0.1611], ["Si", 0.8333, 0.5, 0.1611], ["Si", 0.0, 0.8333, 0.1611], ["Si", 0.0, 0.3333, 0.1611], ["C", 1.0, 0.5, 0.1744], ["C", 0.1667, 0.8333, 0.1744], ["C", 0.0, 0.0, 0.1744], ["C", 0.1667, 0.3333, 0.1744], ["C", 0.3333, 0.6667, 0.1744], ["C", 0.3333, 0.1667, 0.1744], ["C", 0.5, 0.5, 0.1744], ["C", 0.6667, 0.8333, 0.1744], ["C", 0.5, 1.0, 0.1744], ["C", 0.6667, 0.3333, 0.1744], ["C", 0.8333, 0.6667, 0.1744], ["C", 0.8333, 0.1667, 0.1744], ["Si", 1.0, 0.5, 0.2148], ["Si", 0.1667, 0.8333, 0.2148], ["Si", 0.0, 0.0, 0.2148], ["Si", 0.1667, 0.3333, 0.2148], ["Si", 0.3333, 0.6667, 0.2148], ["Si", 0.3333, 0.1667, 0.2148], ["Si", 0.5, 0.5, 0.2148], ["Si", 0.6667, 0.8333, 0.2148], ["Si", 0.5, 1.0, 0.2148], ["Si", 0.6667, 0.3333, 0.2148], ["Si", 0.8333, 0.6667, 0.2148], ["Si", 0.8333, 0.1667, 0.2148], ["C", 0.1667, 0.6667, 0.2283], ["C", 0.3333, 0.0, 0.2283], ["C", 0.1667, 0.1667, 0.2283], ["C", 0.3333, 0.5, 0.2283], ["C", 0.5, 0.8333, 0.2283], ["C", 0.5, 0.3333, 0.2283], ["C", 0.6667, 0.6667, 0.2283], ["C", 0.8333, 0.0, 0.2283], ["C", 0.6667, 0.1667, 0.2283], ["C", 0.8333, 0.5, 0.2283], ["C", 0.0, 0.8333, 0.2283], ["C", 0.0, 0.3333, 0.2283], ["H", 0.1667, 0.6667, 0.2511], ["H", 0.3333, 0.0, 0.2511], ["H", 0.1667, 0.1667, 0.2511], ["H", 0.3333, 0.5, 0.2511], ["H", 0.5, 0.8333, 0.2511], ["H", 0.5, 0.3333, 0.2511], ["H", 0.6667, 0.6667, 0.2511], ["H", 0.8333, 0.0, 0.2511], ["H", 0.6667, 0.1667, 0.2511], ["H", 0.8333, 0.5, 0.2511], ["H", 0.0, 0.8333, 0.2511], ["H", 0.0, 0.3333, 0.2511], ["O", 0.9924, 0.9121, 0.7044], ["Sr", 0.6565, 0.6965, 0.6531], ["Sr", 0.2391, 0.5163, 0.9305], ["Hf", 0.303, 0.9802, 0.9393], ["Hf", 0.154, 0.8668, 0.6969], ["Hf", 0.7016, 0.4163, 0.8249], ["O", 0.6611, 0.1581, 0.676], ["Hf", 0.5549, 0.5126, 0.7749], ["O", 0.1742, 0.8359, 0.9659], ["O", 0.2455, 0.2113, 0.8391], ["O", 0.8261, 0.009, 0.668], ["Hf", 0.4327, 0.7051, 0.7076], ["Sr", 0.0035, 0.1374, 0.9345], ["O", 0.3649, 0.7058, 0.9645], ["O", 0.8378, 0.3349, 0.8202], ["O", 0.6661, 0.8661, 0.6189], ["O", 0.3007, 0.3018, 0.9103], ["O", 0.083, 0.271, 0.7948], ["O", 0.449, 0.5583, 0.6877], ["O", 0.1757, 0.3297, 0.9643], ["Hf", 0.4594, 0.0271, 0.7541], ["O", 0.0297, 0.4033, 0.8974], ["O", 0.0151, 0.0593, 0.8737], ["O", 0.9977, 0.9874, 0.6175], ["O", 0.9947, 0.9809, 0.966], ["O", 0.1025, 0.1842, 0.7358], ["O", 0.6681, 0.5232, 0.742], ["O", 0.7966, 0.7912, 0.9026], ["O", 0.7622, 0.5923, 0.8008], ["O", 0.3214, 0.1738, 0.6195], ["Hf", 0.9617, 0.08, 0.704], ["O", 0.3215, 0.6736, 0.6203], ["O", 0.7758, 0.6018, 0.682], ["Hf", 0.9034, 0.3613, 0.8659], ["O", 0.8236, 0.6638, 0.9651], ["O", 0.9969, 0.5052, 0.62], ["Hf", 0.6881, 0.903, 0.7573], ["O", 0.5742, 0.1803, 0.8342], ["O", 0.1326, 0.3078, 0.6165], ["O", 0.4905, 0.8639, 0.7405], ["O", 0.8328, 0.1684, 0.9641], ["O", 0.8615, 0.5348, 0.8593], ["O", 0.5149, 0.6895, 0.9193], ["Hf", 0.2889, 0.8115, 0.6466], ["O", 0.6486, 0.503, 0.914], ["Sr", 0.8262, 0.3516, 0.9357], ["Sr", 0.2862, 0.4678, 0.6503], ["O", 0.1609, 0.9816, 0.9128], ["O", 0.5842, 0.4551, 0.8532], ["Sr", 0.1164, 0.9919, 0.7621], ["O", 0.2498, 0.7095, 0.6906], ["O", 0.7965, 0.08, 0.7265], ["O", 0.2773, 0.9574, 0.7311], ["O", 0.0944, 0.223, 0.6754], ["O", 0.758, 0.7768, 0.8484], ["O", 0.8153, 0.9979, 0.8042], ["Hf", 0.7346, 0.6075, 0.8761], ["O", 0.0304, 0.9517, 0.8119], ["O", 0.308, 0.9821, 0.6699], ["Hf", 0.6893, 0.684, 0.9394], ["O", 0.3372, 0.1613, 0.9642], ["O", 0.8334, 0.6623, 0.6207], ["Hf", 0.0379, 0.1337, 0.8264], ["O", 0.6212, 0.9733, 0.8544], ["Hf", 0.7651, 0.2443, 0.7125], ["Hf", 0.8772, 0.5421, 0.6484], ["Sr", 0.4804, 0.2331, 0.6556], ["Hf", 0.0626, 0.5522, 0.7121], ["Hf", 0.7156, 0.1089, 0.8197], ["O", 0.4912, 0.9999, 0.9645], ["O", 0.6239, 0.0415, 0.7809], ["Hf", 0.15, 0.3624, 0.7562], ["O", 0.9626, 0.37, 0.7368], ["O", 0.8278, 0.1599, 0.62], ["Hf", 0.9891, 0.1364, 0.6386], ["O", 0.6079, 0.7224, 0.7847], ["O", 0.1772, 0.8363, 0.6169], ["O", 0.3427, 0.0489, 0.8613], ["O", 0.4854, 0.9924, 0.6216], ["O", 0.0608, 0.711, 0.6651], ["O", 0.6328, 0.3317, 0.964], ["O", 0.3545, 0.4239, 0.7636], ["Hf", 0.2303, 0.1317, 0.8842], ["O", 0.6725, 0.8342, 0.9656], ["O", 0.5188, 0.3352, 0.7989], ["Hf", 0.4719, 0.3332, 0.9366], ["Hf", 0.7881, 0.9484, 0.8761], ["O", 0.7064, 0.998, 0.9094], ["Hf", 0.5263, 0.0689, 0.881], ["Hf", 0.3805, 0.1505, 0.8216], ["O", 0.6903, 0.3606, 0.6231], ["Hf", 0.5354, 0.8641, 0.9378], ["O", 0.4993, 0.8343, 0.6696], ["O", 0.0246, 0.5049, 0.9637], ["O", 0.0039, 0.6901, 0.7259], ["O", 0.721, 0.2533, 0.8851], ["O", 0.8574, 0.8488, 0.7599], ["O", 0.5097, 0.5076, 0.9637], ["Hf", 0.8172, 0.8031, 0.8056], ["O", 0.9005, 0.4205, 0.6852], ["O", 0.6614, 0.7785, 0.7201], ["O", 0.5935, 0.2064, 0.734], ["O", 0.4909, 0.5047, 0.6217], ["Hf", 0.8008, 0.6927, 0.7203], ["O", 0.2386, 0.5526, 0.7313], ["O", 0.3367, 0.0306, 0.7876], ["Hf", 0.6478, 0.007, 0.6487], ["O", 0.8902, 0.1686, 0.8497], ["O", 0.4063, 0.9053, 0.9104], ["O", 0.462, 0.1719, 0.9117]]}, "structure_after_r2scan": {"lattice_angstrom": [[9.228, 5.328, 0.0], [-9.228, 5.328, 0.0], [0.0, 0.0, 46.878]], "sites_fractional": [["Si", 0.9996, 0.4998, 0.5842], ["Si", 0.1665, 0.8325, 0.5834], ["Si", 0.9998, 0.9947, 0.5823], ["Si", 0.1597, 0.3278, 0.5819], ["Si", 0.3291, 0.6644, 0.585], ["Si", 0.3303, 0.1694, 0.5859], ["Si", 0.5002, 0.4995, 0.5865], ["Si", 0.6653, 0.837, 0.5843], ["Si", 0.4935, 0.9979, 0.5851], ["Si", 0.6698, 0.338, 0.5872], ["Si", 0.8341, 0.6655, 0.5853], ["Si", 0.8299, 0.1654, 0.5836], ["C", 0.1656, 0.665, 0.5707], ["C", 0.332, 0.0021, 0.5715], ["C", 0.1645, 0.1642, 0.5699], ["C", 0.3313, 0.498, 0.5723], ["C", 0.4961, 0.8325, 0.5716], ["C", 0.5019, 0.3345, 0.5725], ["C", 0.6669, 0.6685, 0.5726], ["C", 0.8332, 0.0006, 0.5706], ["C", 0.6628, 0.1662, 0.5729], ["C", 0.8328, 0.4998, 0.5714], ["C", 0.9987, 0.8292, 0.5706], ["C", 0.995, 0.3321, 0.5704], ["Si", 0.1665, 0.6661, 0.5307], ["Si", 0.3335, 0.0008, 0.5311], ["Si", 0.1668, 0.1661, 0.5304], ["Si", 0.3334, 0.4998, 0.5313], ["Si", 0.4987, 0.833, 0.5311], ["Si", 0.5009, 0.3337, 0.5318], ["Si", 0.6668, 0.6667, 0.5316], ["Si", 0.8334, 0.0002, 0.5305], ["Si", 0.6655, 0.1668, 0.5314], ["Si", 0.8328, 0.4998, 0.5311], ["Si", 0.9995, 0.832, 0.5305], ["Si", 0.9986, 0.333, 0.5304], ["C", 0.1667, 0.5, 0.5176], ["C", 0.3333, 0.8333, 0.5176], ["C", 0.1667, 1.0, 0.5176], ["C", 0.3333, 0.3333, 0.5176], ["C", 0.5, 0.6667, 0.5176], ["C", 0.5, 0.1667, 0.5176], ["C", 0.6667, 0.5, 0.5176], ["C", 0.8333, 0.8333, 0.5176], ["C", 0.6667, 1.0, 0.5176], ["C", 0.8333, 0.3333, 0.5176], ["C", 0.0, 0.6667, 0.5176], ["C", 0.0, 0.1667, 0.5176], ["Si", 0.1667, 0.5, 0.4772], ["Si", 0.3333, 0.8333, 0.4772], ["Si", 0.1667, 1.0, 0.4772], ["Si", 0.3333, 0.3333, 0.4772], ["Si", 0.5, 0.6667, 0.4772], ["Si", 0.5, 0.1667, 0.4772], ["Si", 0.6667, 0.5, 0.4772], ["Si", 0.8333, 0.8333, 0.4772], ["Si", 0.6667, 1.0, 0.4772], ["Si", 0.8333, 0.3333, 0.4772], ["Si", 0.0, 0.6667, 0.4772], ["Si", 0.0, 0.1667, 0.4772], ["C", 0.1667, 0.6667, 0.4637], ["C", 0.3333, 0.0, 0.4637], ["C", 0.1667, 0.1667, 0.4637], ["C", 0.3333, 0.5, 0.4637], ["C", 0.5, 0.8333, 0.4637], ["C", 0.5, 0.3333, 0.4637], ["C", 0.6667, 0.6667, 0.4637], ["C", 0.8333, 0.0, 0.4637], ["C", 0.6667, 0.1667, 0.4637], ["C", 0.8333, 0.5, 0.4637], ["C", 0.0, 0.8333, 0.4637], ["C", 0.0, 0.3333, 0.4637], ["Si", 0.1667, 0.6667, 0.4234], ["Si", 0.3333, 0.0, 0.4234], ["Si", 0.1667, 0.1667, 0.4234], ["Si", 0.3333, 0.5, 0.4234], ["Si", 0.5, 0.8333, 0.4234], ["Si", 0.5, 0.3333, 0.4234], ["Si", 0.6667, 0.6667, 0.4234], ["Si", 0.8333, 0.0, 0.4234], ["Si", 0.6667, 0.1667, 0.4234], ["Si", 0.8333, 0.5, 0.4234], ["Si", 0.0, 0.8333, 0.4234], ["Si", 0.0, 0.3333, 0.4234], ["C", 1.0, 0.5, 0.4101], ["C", 0.1667, 0.8333, 0.4101], ["C", 0.0, 0.0, 0.4101], ["C", 0.1667, 0.3333, 0.4101], ["C", 0.3333, 0.6667, 0.4101], ["C", 0.3333, 0.1667, 0.4101], ["C", 0.5, 0.5, 0.4101], ["C", 0.6667, 0.8333, 0.4101], ["C", 0.5, 1.0, 0.4101], ["C", 0.6667, 0.3333, 0.4101], ["C", 0.8333, 0.6667, 0.4101], ["C", 0.8333, 0.1667, 0.4101], ["Si", 1.0, 0.5, 0.3697], ["Si", 0.1667, 0.8333, 0.3697], ["Si", 0.0, 0.0, 0.3697], ["Si", 0.1667, 0.3333, 0.3697], ["Si", 0.3333, 0.6667, 0.3697], ["Si", 0.3333, 0.1667, 0.3697], ["Si", 0.5, 0.5, 0.3697], ["Si", 0.6667, 0.8333, 0.3697], ["Si", 0.5, 1.0, 0.3697], ["Si", 0.6667, 0.3333, 0.3697], ["Si", 0.8333, 0.6667, 0.3697], ["Si", 0.8333, 0.1667, 0.3697], ["C", 0.1667, 0.6667, 0.3563], ["C", 0.3333, 0.0, 0.3563], ["C", 0.1667, 0.1667, 0.3563], ["C", 0.3333, 0.5, 0.3563], ["C", 0.5, 0.8333, 0.3563], ["C", 0.5, 0.3333, 0.3563], ["C", 0.6667, 0.6667, 0.3563], ["C", 0.8333, 0.0, 0.3563], ["C", 0.6667, 0.1667, 0.3563], ["C", 0.8333, 0.5, 0.3563], ["C", 0.0, 0.8333, 0.3563], ["C", 0.0, 0.3333, 0.3563], ["H", 0.1667, 0.6667, 0.3335], ["H", 0.3333, 0.0, 0.3335], ["H", 0.1667, 0.1667, 0.3335], ["H", 0.3333, 0.5, 0.3335], ["H", 0.5, 0.8333, 0.3335], ["H", 0.5, 0.3333, 0.3335], ["H", 0.6667, 0.6667, 0.3335], ["H", 0.8333, 0.0, 0.3335], ["H", 0.6667, 0.1667, 0.3335], ["H", 0.8333, 0.5, 0.3335], ["H", 0.0, 0.8333, 0.3335], ["H", 0.0, 0.3333, 0.3335], ["Si", 0.0073, 0.5001, 0.9981], ["Si", 0.1655, 0.8301, 0.001], ["Si", 0.0, 0.9953, 0.9998], ["Si", 0.1671, 0.3312, 0.9989], ["Si", 0.3384, 0.6735, 0.9997], ["Si", 0.3314, 0.1648, 0.001], ["Si", 0.5008, 0.5016, 0.0003], ["Si", 0.6722, 0.8366, 0.0019], ["Si", 0.501, 0.002, 0.0007], ["Si", 0.6629, 0.3336, 0.9997], ["Si", 0.8365, 0.6656, 0.0003], ["Si", 0.8354, 0.1678, 0.9987], ["C", 0.1698, 0.6668, 0.0134], ["C", 0.3336, 0.9998, 0.0137], ["C", 0.1668, 0.1652, 0.0133], ["C", 0.3346, 0.5025, 0.0122], ["C", 0.5046, 0.837, 0.0138], ["C", 0.4977, 0.3338, 0.0134], ["C", 0.6682, 0.6667, 0.0134], ["C", 0.836, 0.002, 0.0136], ["C", 0.6674, 0.1687, 0.0126], ["C", 0.8352, 0.4978, 0.0121], ["C", 0.0004, 0.8304, 0.0141], ["C", 0.0019, 0.3327, 0.0129], ["Si", 0.1668, 0.666, 0.0535], ["Si", 0.3332, 1.0, 0.0539], ["Si", 0.1663, 0.1663, 0.0535], ["Si", 0.3331, 0.5003, 0.0532], ["Si", 0.5007, 0.8341, 0.0539], ["Si", 0.4993, 0.3334, 0.0538], ["Si", 0.6668, 0.6665, 0.0538], ["Si", 0.8341, 0.0009, 0.0536], ["Si", 0.6672, 0.1672, 0.0533], ["Si", 0.8341, 0.4992, 0.053], ["Si", 0.9999, 0.8325, 0.0539], ["Si", 0.0002, 0.333, 0.0531], ["C", 0.1667, 0.5, 0.067], ["C", 0.3333, 0.8333, 0.067], ["C", 0.1667, 1.0, 0.067], ["C", 0.3333, 0.3333, 0.067], ["C", 0.5, 0.6667, 0.067], ["C", 0.5, 0.1667, 0.067], ["C", 0.6667, 0.5, 0.067], ["C", 0.8333, 0.8333, 0.067], ["C", 0.6667, 1.0, 0.067], ["C", 0.8333, 0.3333, 0.067], ["C", 0.0, 0.6667, 0.067], ["C", 0.0, 0.1667, 0.067], ["Si", 0.1667, 0.5, 0.1074], ["Si", 0.3333, 0.8333, 0.1074], ["Si", 0.1667, 1.0, 0.1074], ["Si", 0.3333, 0.3333, 0.1074], ["Si", 0.5, 0.6667, 0.1074], ["Si", 0.5, 0.1667, 0.1074], ["Si", 0.6667, 0.5, 0.1074], ["Si", 0.8333, 0.8333, 0.1074], ["Si", 0.6667, 1.0, 0.1074], ["Si", 0.8333, 0.3333, 0.1074], ["Si", 0.0, 0.6667, 0.1074], ["Si", 0.0, 0.1667, 0.1074], ["C", 0.1667, 0.6667, 0.1209], ["C", 0.3333, 0.0, 0.1209], ["C", 0.1667, 0.1667, 0.1209], ["C", 0.3333, 0.5, 0.1209], ["C", 0.5, 0.8333, 0.1209], ["C", 0.5, 0.3333, 0.1209], ["C", 0.6667, 0.6667, 0.1209], ["C", 0.8333, 0.0, 0.1209], ["C", 0.6667, 0.1667, 0.1209], ["C", 0.8333, 0.5, 0.1209], ["C", 0.0, 0.8333, 0.1209], ["C", 0.0, 0.3333, 0.1209], ["Si", 0.1667, 0.6667, 0.1611], ["Si", 0.3333, 0.0, 0.1611], ["Si", 0.1667, 0.1667, 0.1611], ["Si", 0.3333, 0.5, 0.1611], ["Si", 0.5, 0.8333, 0.1611], ["Si", 0.5, 0.3333, 0.1611], ["Si", 0.6667, 0.6667, 0.1611], ["Si", 0.8333, 0.0, 0.1611], ["Si", 0.6667, 0.1667, 0.1611], ["Si", 0.8333, 0.5, 0.1611], ["Si", 0.0, 0.8333, 0.1611], ["Si", 0.0, 0.3333, 0.1611], ["C", 1.0, 0.5, 0.1744], ["C", 0.1667, 0.8333, 0.1744], ["C", 0.0, 0.0, 0.1744], ["C", 0.1667, 0.3333, 0.1744], ["C", 0.3333, 0.6667, 0.1744], ["C", 0.3333, 0.1667, 0.1744], ["C", 0.5, 0.5, 0.1744], ["C", 0.6667, 0.8333, 0.1744], ["C", 0.5, 1.0, 0.1744], ["C", 0.6667, 0.3333, 0.1744], ["C", 0.8333, 0.6667, 0.1744], ["C", 0.8333, 0.1667, 0.1744], ["Si", 1.0, 0.5, 0.2148], ["Si", 0.1667, 0.8333, 0.2148], ["Si", 0.0, 0.0, 0.2148], ["Si", 0.1667, 0.3333, 0.2148], ["Si", 0.3333, 0.6667, 0.2148], ["Si", 0.3333, 0.1667, 0.2148], ["Si", 0.5, 0.5, 0.2148], ["Si", 0.6667, 0.8333, 0.2148], ["Si", 0.5, 1.0, 0.2148], ["Si", 0.6667, 0.3333, 0.2148], ["Si", 0.8333, 0.6667, 0.2148], ["Si", 0.8333, 0.1667, 0.2148], ["C", 0.1667, 0.6667, 0.2283], ["C", 0.3333, 0.0, 0.2283], ["C", 0.1667, 0.1667, 0.2283], ["C", 0.3333, 0.5, 0.2283], ["C", 0.5, 0.8333, 0.2283], ["C", 0.5, 0.3333, 0.2283], ["C", 0.6667, 0.6667, 0.2283], ["C", 0.8333, 0.0, 0.2283], ["C", 0.6667, 0.1667, 0.2283], ["C", 0.8333, 0.5, 0.2283], ["C", 0.0, 0.8333, 0.2283], ["C", 0.0, 0.3333, 0.2283], ["H", 0.1667, 0.6667, 0.2511], ["H", 0.3333, 0.0, 0.2511], ["H", 0.1667, 0.1667, 0.2511], ["H", 0.3333, 0.5, 0.2511], ["H", 0.5, 0.8333, 0.2511], ["H", 0.5, 0.3333, 0.2511], ["H", 0.6667, 0.6667, 0.2511], ["H", 0.8333, 0.0, 0.2511], ["H", 0.6667, 0.1667, 0.2511], ["H", 0.8333, 0.5, 0.2511], ["H", 0.0, 0.8333, 0.2511], ["H", 0.0, 0.3333, 0.2511], ["O", 0.9943, 0.8996, 0.7043], ["Sr", 0.6693, 0.6956, 0.6522], ["Sr", 0.2398, 0.5121, 0.931], ["Hf", 0.3055, 0.9781, 0.9404], ["Hf", 0.1661, 0.8624, 0.699], ["Hf", 0.7077, 0.4164, 0.8249], ["O", 0.6563, 0.142, 0.6771], ["Hf", 0.5559, 0.5119, 0.7749], ["O", 0.1731, 0.8339, 0.9662], ["O", 0.2467, 0.2045, 0.8393], ["O", 0.8277, 0.0028, 0.6677], ["Hf", 0.4414, 0.7002, 0.7066], ["Sr", 0.0035, 0.1361, 0.9348], ["O", 0.3627, 0.7009, 0.9649], ["O", 0.849, 0.3407, 0.8198], ["O", 0.6663, 0.8601, 0.6188], ["O", 0.3083, 0.2923, 0.9099], ["O", 0.0905, 0.251, 0.7916], ["O", 0.4637, 0.558, 0.6862], ["O", 0.1742, 0.3263, 0.9644], ["Hf", 0.4653, 0.0188, 0.755], ["O", 0.033, 0.4, 0.8978], ["O", 0.0136, 0.0532, 0.8741], ["O", 0.9966, 0.9844, 0.6174], ["O", 0.9957, 0.9808, 0.9661], ["O", 0.1143, 0.1819, 0.7334], ["O", 0.6697, 0.5177, 0.7424], ["O", 0.7932, 0.7907, 0.9029], ["O", 0.7653, 0.5898, 0.8005], ["O", 0.3222, 0.1789, 0.6198], ["Hf", 0.9665, 0.0686, 0.7028], ["O", 0.3215, 0.6664, 0.6206], ["O", 0.7828, 0.5944, 0.6819], ["Hf", 0.9137, 0.3645, 0.8655], ["O", 0.8256, 0.6632, 0.9654], ["O", 0.9985, 0.498, 0.6192], ["Hf", 0.6936, 0.8972, 0.7569], ["O", 0.5852, 0.1853, 0.8308], ["O", 0.1295, 0.3064, 0.6164], ["O", 0.4912, 0.852, 0.7414], ["O", 0.832, 0.1664, 0.964], ["O", 0.8659, 0.5358, 0.8596], ["O", 0.5137, 0.6838, 0.9199], ["Hf", 0.2868, 0.8015, 0.6468], ["O", 0.6562, 0.5019, 0.9145], ["Sr", 0.827, 0.3515, 0.9357], ["Sr", 0.3011, 0.4546, 0.649], ["O", 0.1695, 0.9763, 0.9117], ["O", 0.5893, 0.4528, 0.8536], ["Sr", 0.125, 0.0011, 0.7633], ["O", 0.2674, 0.7348, 0.6958], ["O", 0.8067, 0.075, 0.7264], ["O", 0.2845, 0.9659, 0.7321], ["O", 0.0987, 0.2126, 0.6747], ["O", 0.7592, 0.7734, 0.8485], ["O", 0.8224, 0.9947, 0.806], ["Hf", 0.7371, 0.6043, 0.8766], ["O", 0.0345, 0.9438, 0.8127], ["O", 0.2995, 0.9747, 0.669], ["Hf", 0.6902, 0.6807, 0.9402], ["O", 0.339, 0.1606, 0.9645], ["O", 0.8396, 0.6575, 0.6207], ["Hf", 0.0406, 0.1284, 0.8257], ["O", 0.6274, 0.9747, 0.8533], ["Hf", 0.769, 0.2349, 0.7126], ["Hf", 0.8752, 0.5262, 0.6469], ["Sr", 0.4815, 0.22, 0.6552], ["Hf", 0.0663, 0.5463, 0.7075], ["Hf", 0.7246, 0.1122, 0.8196], ["O", 0.4908, 0.9953, 0.965], ["O", 0.6346, 0.0359, 0.7805], ["Hf", 0.1509, 0.3563, 0.7531], ["O", 0.9679, 0.37, 0.7355], ["O", 0.8256, 0.1548, 0.6199], ["Hf", 0.9896, 0.1341, 0.638], ["O", 0.6144, 0.7222, 0.7851], ["O", 0.1747, 0.8285, 0.6178], ["O", 0.3632, 0.0596, 0.8625], ["O", 0.4868, 0.9907, 0.6217], ["O", 0.0705, 0.6782, 0.6667], ["O", 0.6373, 0.3314, 0.9647], ["O", 0.3583, 0.4419, 0.7633], ["Hf", 0.2309, 0.1254, 0.8836], ["O", 0.6731, 0.8328, 0.9656], ["O", 0.5161, 0.3393, 0.7998], ["Hf", 0.4795, 0.3291, 0.9374], ["Hf", 0.7881, 0.9432, 0.8759], ["O", 0.6923, 0.9948, 0.9077], ["Hf", 0.5384, 0.0614, 0.8844], ["Hf", 0.3883, 0.1507, 0.822], ["O", 0.6916, 0.3544, 0.6228], ["Hf", 0.5295, 0.855, 0.939], ["O", 0.4988, 0.8244, 0.6688], ["O", 0.0234, 0.5024, 0.9639], ["O", 0.0058, 0.6762, 0.7255], ["O", 0.7297, 0.2533, 0.8837], ["O", 0.8654, 0.8487, 0.7602], ["O", 0.5108, 0.5036, 0.9638], ["Hf", 0.8217, 0.7996, 0.8059], ["O", 0.8955, 0.4021, 0.6833], ["O", 0.6673, 0.7727, 0.7201], ["O", 0.601, 0.1975, 0.7353], ["O", 0.5028, 0.5052, 0.6211], ["Hf", 0.8069, 0.6828, 0.7199], ["O", 0.2383, 0.5281, 0.7236], ["O", 0.3461, 0.0275, 0.7885], ["Hf", 0.6478, 0.999, 0.648], ["O", 0.9012, 0.1743, 0.849], ["O", 0.4005, 0.8948, 0.9114], ["O", 0.4853, 0.1691, 0.915]]}, "definitions": "The barrier for holes is the channel's valence edge less the insulator's, and that for electrons is the insulator's conduction edge less the channel's. By our own rule, the glass's valence edge passes over one filled level for every 20 anions, which in oxides usually puts it 0.2 to 0.7 eV under the highest, and with nitrogen can put it further. Its conduction edge passes over up to as many empty levels that are spread over fewer than ten atoms.", "run_times": ["r²SCAN and HSE06 on the channel's crystal (8 atoms): 8 s on 16 vCPUs (Intel Xeon).", "melt, quench and vibrations of the glass with PET-MAD, 6 runs (98 atoms): 1,876 to 2,606 s each on 4 vCPUs (AMD EPYC).", "r²SCAN relaxation of the glass in the DFT code, 6 runs (98 atoms): 123 to 429 s each on 16 vCPUs (AMD EPYC, Intel Xeon).", "levels of the glass in the DFT code, once with HSE06 and twice with dielectric-dependent PBE0, 6 runs (98 atoms): 647 to 1,351 s each on 16 vCPUs (AMD EPYC, Intel Xeon).", "melt and quench of the insulator on the channel with PET-MAD, 10 runs (278 atoms): 771 to 1,670 s each on 16 vCPUs (AMD EPYC, Intel Xeon).", "r²SCAN relaxation of the stack in the DFT code, 10 runs (374 atoms): 268 to 513 s each on 16 vCPUs (AMD EPYC, Intel Xeon)."]}